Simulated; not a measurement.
{"formula": "La2Fe2Sn2C", "space_group": "C2/m", "property": "electric field gradients and quadrupole couplings", "method": {"name": "r²SCAN", "program": "dft", "known_error": "In our tests on 74 crystals, none a known magnet or with a U, 83 quadrupole couplings lay typically 10% from the measured ones, but small ones can be far off, and in four salts with nearly degenerate d orbitals Fe's Mössbauer splittings were mostly 1.6 to 3 times too large."}, "notes": ["The gradients are for atoms at rest. Vzz is the tensor's principal value of largest size. A coupling is the size of eQVzz/h, for the isotope's tabulated quadrupole moment Q (Stone, IAEA, INDC(NDS)-0833, 2021).", "Spin–orbit coupling is left out, which can move the gradients at and beside Sn. In our tests it moved some heavy elements' by next to nothing, and Bi's in Bi₂Se₃ by over half.", "The gradients are those of the magnetic state, whose order, uneven filling of the orbitals or slight distortion can give a site a gradient or an asymmetry that the structure's symmetry forbids. Where it makes a site's atoms differ, the largest is given. An NQR line leaves out the hyperfine field of that order, which would split it.", "The remaining notes are on the crystal's structure and ground state.", "r²SCAN puts the magnetic metals Cr, Fe and Co too low in energy beside many of their compounds, so one that has been made can seem unstable, most of all where that element is among its competing phases.", "r²SCAN can give a metal moments that are too large, or that the real one lacks, and can choose the wrong order."], "caution": "Some of these results are doubtful; see the notes after them.", "structure": {"cell": {"a": 11.735, "b": 4.377, "c": 7.588, "beta": 128.97}, "sites": [["La", "4i", 0.4474, 0, 0.1744], ["Fe", "4i", 0.1816, 0, 0.2726], ["Sn", "4i", 0.1681, 0, 0.6138], ["C", "2a", 0, 0, 0]], "relaxed_in": "r²SCAN", "starting_structure": "a calculated one from the Alexandria database"}, "values": {"sites": {"La": {"Vzz_1e21_V_per_m2": -5.62, "asymmetry": 0.09, "Vzz_axis": "at 32° to its shortest bond (to C)", "isotope": "139La", "quadrupole_coupling_size_MHz": 28.0, "highest_NQR_line_MHz": 5.99}, "Fe": {"Vzz_1e21_V_per_m2": -5.79, "asymmetry": 0.45}, "Sn": {"Vzz_1e21_V_per_m2": 16.8, "asymmetry": 0.59}, "C": {"Vzz_1e21_V_per_m2": -2.65, "asymmetry": 0.2}}}, "ground_state": {"method": "r²SCAN", "program": "dft", "energy_above_hull_meV_per_atom": 102, "magnetic_order": "antiferromagnetic"}, "notes_on_the_results": {"notes": ["At Fe, Sn and C, a coarser mesh of k-points may change the gradient by up to a quarter, or by 0.04 × 10²¹ V/m² where it is small.", "The remaining notes are on the crystal's structure and ground state.", "In its magnetic order, a distortion strains the crystal by up to 0.5% and shifts atoms by up to 0.02 Å, which is averaged out in the structure that is given."]}, "run_times": {"this_property": ["r²SCAN single point with electric field gradients, 2 runs (14 atoms, spin-polarised): 1.8 min (320 k-points) and 2.6 min (700 k-points) on 16 vCPUs (Intel Xeon)."]}}